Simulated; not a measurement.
{"formula": "MnPd3", "space_group": "Fm-3m", "property": "orbital make-up of the electronic states", "method": {"name": "r²SCAN, with Löwdin's projections of the states", "program": "our DFT code", "known_error": "In our tests on 61 crystals, our DFT code and VASP agreed within 0.05 eV on a centre and 1 point on a share nine times in ten, but another choice of orbitals often changes a share by 10 to 60% of itself, and typically moves a centre by 0.1 eV, or by 0.3 for an early metal's d and 0.7 for a metal's p."}, "notes": ["Our DFT code projects the states on free atoms' orbitals, made orthogonal by Löwdin's method, and our own script averages over energy, so counts and shares are approximate.", "A shell's centre is the mean energy of the middle 80% of its filled states, over all its element's atoms, and its marks are the means around their 10% and 90% points. Its count includes its share of the bonds, so a formally empty shell has one too.", "Energies are from the Fermi level, and states are counted down to −12 eV. A shell may have gaps between its marks, so its centre is a mean and needn't be a level. Weight in a distant band can pull a mark far out, and the centre too.", "Densities of states are of both spins, and are converged to about 5%, except beside narrow peaks and in dips. Those at the Fermi level are averaged over about 0.1 eV, so beside a steep edge they take in its tail.", "The rest of the states lies in shells that aren't named, such as most elements' outer s, or in no orbital, as between the atoms. Most metals' empty p shells aren't projected on, so their neighbours' counts and shares take in part of that weight.", "The remaining notes are on the crystal's structure and ground state.", "r²SCAN can give a metal moments that are too large, or that the real one lacks, and can choose the wrong order."], "values": {"filled_shells": {"Mn 3d": {"electrons_per_atom": 5.4, "centre_eV": -3.08, "lower_mark_eV": -4.6, "upper_mark_eV": -1.3}, "Pd 4d": {"electrons_per_atom": 9.4, "centre_eV": -2.53, "lower_mark_eV": -4.5, "upper_mark_eV": -0.7}}, "states_at_the_fermi_level_per_eV_per_atom": 0.29, "mean_states_per_eV_per_atom_in_ranges_from_the_fermi_level": {"−1.5 to 0 eV": 1.63, "−0.3 to 0 eV": 0.46, "0 to 0.3 eV": 0.39, "0 to 1.5 eV": 0.39}, "shares_at_the_fermi_level_percent": {"Pd 4d": 57, "Mn 3d": 7, "the rest": 36}, "states_at_the_fermi_level_per_eV_per_atom_of_its_element": {"Mn 3d": 0.08, "Pd 4d": 0.22}}, "structure": {"cell": {"a": 6.225}, "sites": [["Mn", "4a", 0, 0, 0], ["Pd", "4b", 0.5, 0.5, 0.5], ["Pd", "8c", 0.25, 0.25, 0.25]], "relaxed_in": "r²SCAN", "starting_structure": "a calculated one from the Alexandria database"}, "ground_state": {"method": "r²SCAN", "program": "our DFT code", "energy_above_hull_meV_per_atom": 70, "magnetic_order": "antiferromagnetic"}, "notes_on_the_results": {"notes": ["Within 1.5 eV of the Fermi level the density of states, per eV and atom and averaged over about 0.1 eV, is highest (2.67) at −0.80 eV. It stays above half of that from −1.28 to −0.33 eV. Within 1.5 eV of the Fermi level it is lowest (0.23) at −0.05 eV.", "The remaining notes are on the crystal's structure and ground state.", "The crystal lies 70 meV per atom above another structure of this formula, a measured one (COD 1523902) in space group I4/mmm."]}, "run_times": {"this_property": ["Our DFT code, r²SCAN single point with density of states (8 atoms, 10×10×10 k-mesh, 18×18×18 k-mesh for the density of states, spin-polarised): 33 s on 16 vCPUs (AMD EPYC)."]}}